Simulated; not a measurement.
{"formula": "KNiRhS3", "space_group": "P2_1/m", "property": "band gap", "method": {"name": "HSE06, without phonons or spin–orbit coupling", "program": "dft", "known_error": "In our tests on 44 magnetic insulators of 3d metals, HSE06 missed the measured gap, mostly an edge of absorption, by 0.7 eV on average, and was usually too wide."}, "notes": ["HSE06 can open a false gap in a magnetic chalcogenide, pnictide or intermetallic compound of V, Cr, Fe, Co or Ni that is really a metal, or make a real gap far too wide: in one of our tests three times the measured one.", "Coordinates of k are in the reciprocal axes of the conventional cell.", "The remaining notes are on the crystal's structure and ground state.", "r²SCAN's large moments can open a gap in a chalcogenide or pnictide of Fe, Co or Ni that is really a metal, as FeSe is, though a real gap may also be over twice as wide.", "r²SCAN can choose the wrong magnetic order, or give one to a crystal that really has none."], "structure": {"cell": {"a": 8.044, "b": 3.63, "c": 9.027, "beta": 113.77}, "sites": [["K", "2e", 0.2335, 0.25, 0.2577], ["Ni", "2e", 0.0901, 0.25, 0.6159], ["Rh", "2e", 0.6777, 0.25, 0.1531], ["S", "2e", 0.1276, 0.25, 0.8686], ["S", "2e", 0.5237, 0.25, 0.8667], ["S", "2e", 0.7885, 0.25, 0.4511]], "relaxed_in": "r²SCAN", "starting_structure": "a calculated one from the Alexandria database"}, "values": {"band_gap_eV": 1.71, "gap_type": "indirect", "valence_top_at": "zone-boundary point k = (0.5, 0, −0.5)", "conduction_bottom_at": "zone-boundary point k = (0, 0.5, 0)", "least_direct_gap_eV": 2.08, "least_direct_gap_at": "zone-boundary point k = (0, 0.5, 0)"}, "ground_state": {"method": "r²SCAN", "program": "dft", "energy_above_hull_meV_per_atom": 49, "band_gap_eV": 0.23, "magnetic_order": "antiferromagnetic"}, "run_times": {"this_property": ["HSE06 single point with band energies (12 atoms, 48 k-points, bands at 6 k-points, spin-polarised): 91 s on 16 vCPUs (Intel Xeon)."]}}